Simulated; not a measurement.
{"step": "CCHCO* → CHC* + CO*", "covered_by": "CH3C*, 5 in the cell, or 4.8 a nm²", "face": "Ir(111)", "about": "Part of a network of reactions for the thermal atomic layer deposition of Ir on itself. The slab was cut from the crystal at rev-vdW-DF2's lattice (a = 3.859 Å), and is 11.1 Å thick, with its lowest 67% of atoms held. In rev-vdW-DF2's tests of this slab with Cl, CO and an adatom, a finer k-mesh than the energies' moved an energy of adsorption by up to 0.02 eV (1.0%), a wider cell (where the site was the same) by 0.05 eV (2.3%), and more held layers by 0.06 eV (2.9%), where the percentages are of those energies' mean size.", "method": "Plane-wave PAW DFT in our DFT code. rev-vdW-DF2 made the structures and vibrations, from starts that learned potentials proposed, and r²SCAN+rVV10, optB88-vdW and RPBE are single points on those structures. optB88-vdW is close kin to rev-vdW-DF2, so their agreement shows little. RPBE has no dispersion, so it binds large fragments too weakly, to the slab and to each other. A star marks what is adsorbed. Energies are electronic, with no zero-point energy unless they say so. PET-MAD ran with D3 dispersion. The slab is Ir96, with its lowest 64 atoms held, in a cell of 1.03 nm² by 27.5 Å, with a dipole correction. Its k-mesh is 2×2 shifted for structures and 3×3 shifted for energies, which are extrapolated from a Gaussian smearing of 0.2 eV. Each energy had a search for lower electronic states. rev-vdW-DF2's also tested for a magnet, and the other methods have spin only where it found one. In a bond or a structure the slab's atoms are marked (s) and the layer's (l), and z is from the slab's highest atom under the layer alone. Atoms count as bonded within 1.22 times the sum of their covalent radii plus 0.1 Å, and hollows of different stacking aren't told apart. Wavenumbers are with the slab held still, so by the reduced mass the stretch of a bond to one of its atoms is too low, by up to about half where that atom is much the lighter. The layer is held still too, so the stretch of a heavy atom's bond to one of its light atoms can be several times too low. The layer's copies are spectators, and whatever the equation names is added to them. Every structure has that same count, which stay whole on the slab but are arranged anew, and its energy is taken against the layer alone, as its own search arranged it, which needn't be the lowest way. What is added can squeeze the spectators into the rest of a small cell, which can cost more than on a wide face at this coverage. Only a metal atom that is added, bare or in a complex, may bond to spectators, and not if one of its ligands is their like. Any other bond to one counts as another species, and so as another step. Whether such a layer would form, or last at a process's temperature, isn't tested here. Each reactant and product is at its lowest found, in a cell of its own with the whole layer.", "the_layer_alone_in_rev-vdW-DF2": {"copies_by_their_bonds": {"C to 3 Ir": 5}}, "search": "The learned potential PET-MAD began 18 scans and 40 guesses with the bonds half made, tried tops in 64 further arrangements of the spectators, and refined the lowest. DFT tried 3 of its lowest paths, and a lower one may exist. Moves between sites, of the spectators too, are taken to be faster than the step.", "known_errors": ["Against 15 barriers of small molecules on Ru, Rh, Ir and NiAl, derived from measurements (three are those of functionals that match molecular beams, one of them RPBE), the mean absolute error was 0.41 eV (46% of the mean size) in rev-vdW-DF2, 0.50 (55%) in r²SCAN+rVV10, 0.35 (39%) in optB88-vdW and 0.16 (18%) in RPBE. On average rev-vdW-DF2 put the 7 from the gas 0.56 eV (77%) too low, the 5 splittings on the surface 0.29 eV (31%) too low and the 3 recombinations 0.28 eV (22%) too high. In rev-vdW-DF2, 29 differences between them of over 0.2 eV (0.87 on average) were 58% off, and 86% had the right sign. So rev-vdW-DF2 missed our pass mark (0.2 eV and 25%, with differences under 50% off and 85% right in sign). RPBE met it. Trends between faces are barely tested. No measured case had a halogen, a precursor or a large ligand, or was on Mo or a silicide.", "That check is of clean faces. Among spectators only two values were checked, water's binding among O on Ru and CO's barrier to burning among O on Rh (with 0.44 of a layer, against the measured 0.5), and the mean absolute error was 0.18 eV (20% of the mean size) in rev-vdW-DF2, 0.33 (37%) in r²SCAN+rVV10, 0.18 (21%) in optB88-vdW and 0.27 (30%) in RPBE. These are too few for a pass.", "A lower arrangement may exist. A fragment that is no step's reactant has seldom had such a start.", "Of 161 random states and tops on covered faces, a search twice as long from another seed found one lower by over 0.1 eV for 29 (18%), by 1.12 eV at most, and only a higher one for 25. It found one for 1 of the 2 that had none.", "In 14 random cases with no spin in the narrower cells, VASP's r²SCAN+rVV10 gave the saddles' heights over their two ends within 0.008 eV of this program's on average (1.0% of their mean size), and 0.04 eV at worst."], "outcome": "The top is a saddle that was converged on DFT's forces, with a negative curvature along its mode. DFT relaxations from its two sides gave the structures before and after it. Those could stop at 0.05 eV/Å, so either may be a shelf and no true minimum.", "top_above_the_reactants_eV": {"covered": {"rev-vdW-DF2": 0.92, "r²SCAN+rVV10": 0.92, "optB88-vdW": 0.89, "RPBE": 0.87, "range": "0.05 eV, 6% of their mean size (0.03 eV without RPBE)"}, "clean": {"rev-vdW-DF2": 0.69, "r²SCAN+rVV10": 0.68, "optB88-vdW": 0.67, "RPBE": 0.69}}, "top_above_the_products_eV": {"covered": {"rev-vdW-DF2": 0.93, "r²SCAN+rVV10": 1.09, "optB88-vdW": 0.92, "RPBE": 1.02, "range": "0.17 eV, 17% of their mean size (0.17 eV without RPBE)"}, "clean": {"rev-vdW-DF2": 1.12, "r²SCAN+rVV10": 1.3, "optB88-vdW": 1.1, "RPBE": 1.2}}, "reaction_energy_eV": {"covered": {"rev-vdW-DF2": -0.01, "r²SCAN+rVV10": -0.17, "optB88-vdW": -0.02, "RPBE": -0.15, "range": "0.16 eV, of values near zero (0.16 eV without RPBE)", "signs": "too near zero to tell"}, "clean": {"rev-vdW-DF2": -0.43, "r²SCAN+rVV10": -0.61, "optB88-vdW": -0.43, "RPBE": -0.52}}, "rise_of_the_top_from_the_clean_face_eV": {"rev-vdW-DF2": 0.47, "r²SCAN+rVV10": 0.49, "optB88-vdW": 0.44, "RPBE": 0.72, "range": "0.28 eV, 53% of their mean size (0.05 eV without RPBE)", "signs": "agree"}, "rates": {"about": "By transition-state theory, at kT/h over the highest in free energy of the top and the two sides, with no tunnelling, diffusion or count of equivalent paths. Where two fragments meet, a constant is per site, and is to be multiplied by both coverages. The adsorbate's atoms vibrate harmonically on a rigid slab, with imaginary modes and those under 50 cm⁻¹ raised to that, which understates the entropy of what is loosely bound. They leave out the layer's own vibrations and the entropy of its arrangements.", "°C": [200, 300, 400], "forward": {"rev-vdW-DF2_zero_point_change_to_the_top_eV": -0.1, "rev-vdW-DF2_prefactor_over_the_top_at_300_°C_per_s": "2.7e+13", "log10_rate_constant_per_s": {"rev-vdW-DF2": [4.6, 6.2, 7.4], "r²SCAN+rVV10": [4.6, 6.2, 7.4], "optB88-vdW": [4.9, 6.5, 7.6], "RPBE": [5.1, 6.6, 7.7], "range": [0.5, 0.4, 0.3], "range_without_RPBE": [0.3, 0.3, 0.2]}}, "backward": {"rev-vdW-DF2_zero_point_change_to_the_top_eV": -0.04, "rev-vdW-DF2_prefactor_over_the_top_at_300_°C_per_s": "2.0e+12", "log10_rate_constant_per_s": {"rev-vdW-DF2": [2.8, 4.5, 5.6], "r²SCAN+rVV10": [1.1, 3.0, 4.4], "optB88-vdW": [2.9, 4.6, 5.7], "RPBE": [1.8, 3.7, 5.0], "range": [1.8, 1.6, 1.3], "range_without_RPBE": [1.8, 1.6, 1.3]}}}, "in_rev-vdW-DF2": {"apart": {"CCHCO*": "C to 3 Ir; C to 1 Ir (×2)", "CHC*": "C to 3 Ir; C to 2 Ir", "CO*": "C to 1 Ir"}, "along_the_path": {"before": {"eV_against_the_top_on_the_structures_mesh": -0.83, "parting_C2–C4_Å": 1.52, "bonded": "C to 3 Ir; C to 1 Ir (×2)"}, "top": {"eV_against_the_top_on_the_structures_mesh": 0.0, "parting_C2–C4_Å": 2.16, "bonded": "C to 3 Ir; C to 1 Ir (×2)"}, "after": {"eV_against_the_top_on_the_structures_mesh": -0.66, "parting_C2–C4_Å": 3.64, "bonded": "C to 3 Ir; C to 2 Ir; C to 1 Ir"}}, "at_the_top": {"bonds_to_the_slab_Å": {"C1–Ir(s)": [2.0, 2.06, 2.14], "C2–Ir(s)": [2.13], "C4–Ir(s)": [1.91]}, "own_bonds_Å": {"C1–C2": 1.36, "C2–H3": 1.09, "C4–O5": 1.18}, "bader_charge_e": -0.64, "bader_charges_e": {"C1": -0.34, "C2": -0.18, "H3": 0.1, "C4": 0.91, "O5": -1.13}, "work_function_eV": {"the_layer_alone": 4.08, "with_it": 4.17}, "wavenumbers_cm-1": "537i 99 136 278 312 391 394 450 487 521 658 825 1318 1824 3102", "to_the_nearest_spectators_Å": ["C4–H(l) 2.56", "O5–H(l) 2.86", "C1–C(l) 3.25"], "structure_Å": "C1 0.00 0.00 1.20; C2 0.26 1.14 1.90; H3 -0.08 1.59 2.83; C4 2.41 1.32 1.91; O5 2.78 1.16 3.02; Ir(s) 1.24 -0.75 -0.18; Ir(s) -0.13 1.68 -0.12; Ir(s) -1.49 -0.76 -0.01; Ir(s) 2.65 1.58 0.04; H(l) 2.58 3.61 3.04; H(l) 3.25 -1.66 3.11; C(l) -2.88 -1.51 1.27"}}, "run_times": ["a search for a fragment's layers with the learned potential PET-MAD (156 atoms): 2,555 s on 16 vCPUs (AMD EPYC).", "anneals by molecular dynamics, and relaxations with a learned potential, and not DFT (121 atoms): 56 s on one shared H100.", "relaxations with a learned potential, and not DFT (121 atoms): 1 s on one shared H100.", "rev-vdW-DF2 relaxation of a slab in our DFT code, 5 runs (121 atoms): 77 to 159 s each on 16 vCPUs (AMD EPYC, Intel Xeon).", "rev-vdW-DF2 single point on a slab in our DFT code, with a search for lower electronic states, 3 runs (121 to 126 atoms): 74 to 3,276 s each on 16 vCPUs (AMD EPYC, Intel Xeon).", "a search for a fragment's poses with the learned potential PET-MAD (101 atoms): 564 s on 16 vCPUs (AMD EPYC).", "a search for a step's saddles with the learned potential PET-MAD, 2 runs (101 to 126 atoms): 882 to 1,546 s each on 16 vCPUs (AMD EPYC).", "a search for a fragment's poses among spectators with the learned potential PET-MAD (126 atoms): 1,027 s on 16 vCPUs (Intel Xeon).", "rev-vdW-DF2 search for a saddle and its ends in our DFT code, with the learned potential PET-MAD choosing the steps (126 atoms): 2,117 s on 16 vCPUs (AMD EPYC).", "r²SCAN+rVV10 single point on a slab in our DFT code, with a search for lower electronic states, 2 runs (121 to 126 atoms): 223 to 643 s each on 16 vCPUs (AMD EPYC).", "optB88-vdW single point on a slab in our DFT code, with a search for lower electronic states, 2 runs (121 to 126 atoms): 69 to 82 s each on 16 vCPUs (AMD EPYC).", "RPBE single point on a slab in our DFT code, with a search for lower electronic states, 2 runs (121 to 126 atoms): 62 to 76 s each on 16 vCPUs (AMD EPYC).", "rev-vdW-DF2 force constants of an adsorbate by finite differences in our DFT code (126 atoms): 1,463 s on 16 vCPUs (Intel Xeon)."]}